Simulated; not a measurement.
{"formula": "MgHgTe2", "space_group": "R3m", "property": "refractive index and optical absorption", "method": {"name": "r²SCAN with spin–orbit coupling, by independent particles, with the shift that would give HSE06's gap without the coupling, and without excitons, local fields or phonons", "program": "dft", "known_error": "In our tests it missed 15 measured gaps of compounds of Tl, Pb or Bi by 0.4 eV on average, mostly too low, and eight refractive indices were 4% too high."}, "notes": ["Each transition is smeared by 0.1 eV, which limits how well an onset is placed.", "The onsets share the error of HSE06's gap. In our tests on 150 semiconductors to which it gave 1 to 4 eV, HSE06 missed the measured gap by 0.3 eV on average, and was up to about 1 eV too narrow in ionic ones.", "The remaining notes are on the crystal's structure and ground state.", "The ground state's two gaps alone don't show whether spin–orbit coupling has inverted the bands.", "Without spin–orbit coupling, a narrow gap in r²SCAN+rVV10 of a compound of Sb, Te, Hg or Tl can be too wide as well as too narrow.", "With spin–orbit coupling a gap in r²SCAN+rVV10 is usually too narrow, unless the bands are inverted, so it needn't be nearer the real one than the gap without."], "caution": "Some of these results are doubtful; see the notes after them.", "structure": {"cell": {"a": 4.599, "c": 22.306}, "sites": [["Mg", "3a", 0, 0, 0], ["Hg", "3a", 0, 0, 0.4982], ["Te", "3a", 0, 0, 0.371], ["Te", "3a", 0, 0, 0.8746]], "relaxed_in": "r²SCAN+rVV10", "starting_structure": "a calculated one from the Alexandria database"}, "values": {"refractive_index_at_long_wavelengths": 2.86, "electronic_permittivity": 8.19, "refractive_index_at_589_nm": 2.94, "refractive_index_at_589_nm_by_polarisation": {"across c": 2.91, "along c": 3.02}, "birefringence_at_long_wavelengths": 0.16, "birefringence_at_589_nm": 0.108, "abbe_number": null, "onset_of_direct_absorption_at_1_per_μm_eV": 0.79, "onset_above_band_gap_eV": 0.0, "onset_of_direct_absorption_at_10_per_μm_eV": 1.96, "direct_absorption_at_589_nm_per_μm": 10, "efficiency_of_an_ideal_solar_cell_0.5_μm_thick_by_direct_absorption_percent": 24.2}, "ground_state": {"method": "r²SCAN+rVV10", "program": "dft", "energy_above_hull_meV_per_atom": 11, "magnetic_order": "none"}, "notes_on_the_results": {"notes": ["Every transition is moved up by 0.38 eV, which without the coupling would make the least direct gap 1.03 eV, as in HSE06. The coupling narrows r²SCAN's least direct gap by 0.24 eV, to 0.41 eV, which the shift makes 0.79 eV. It narrows r²SCAN's band gap by 0.24 eV, and the same change turns the 1.03 eV in HSE06 into 0.79 eV.", "Some polarisation reaches 1 per μm at 0.79 eV, and at 1.10 eV all of them do, a spread of 0.31 eV. By axis, it is first reached at 0.79 eV across c and 1.10 eV along c.", "Up to 8 eV, the mean ε₂, smoothed, has peaks of 6.7 at 3.3 eV, 7.2 at 4.3 eV, 10 at 5.6 eV and 9.5 at 6.4 eV.", "Light of 589 nm lies above the direct gap, so the index there is the real part of a complex one, which we haven't tested and which can change fast with the wavelength. The mean index rises by 0.1189 from 656 to 486 nm, for an Abbe number of 16.3, which doesn't count, since the crystal absorbs at or near those wavelengths.", "Sunlight (AM1.5G) offers 55.3 mA/cm² above the band gap of 0.79 eV, of which a film 500 nm thick on a mirror, with no reflection at its front, absorbs 52.2. With only the radiative loss of a perfect absorber with that gap, a film's efficiency would be 24.2%.", "Without the coupling, by the same functional and shift, absorption would reach 1 per μm at 1.03 eV, which is at its band gap of 1.03 eV; the spread between polarisations would be 0.33 eV; at 589 nm the absorption would be 11 per μm and the index 3.07; a film's efficiency would be 30.2%."]}, "run_times": {"this_property": ["r²SCAN single point, 2 runs (4 atoms): 3 s (64 k-points) and 5 s (256 k-points) on 4 vCPUs (AMD EPYC).", "r²SCAN single point with band energies, 2 runs (4 atoms, 196 k-points): 4 s (bands at 3 k-points) and 10 s (bands at 98 k-points) on 4 vCPUs (AMD EPYC).", "HSE06 single point (4 atoms, 108 k-points): 13 s on 16 vCPUs (AMD EPYC).", "r²SCAN+SOC single point with band energies (4 atoms, 108 k-points, with a search for the band edges): 20 s on 16 vCPUs (AMD EPYC).", "r²SCAN+SOC single point with independent-particle optics (4 atoms, 196 k-points, 5,292-point k-mesh for the optics, 50 empty bands): 4.5 min on 16 vCPUs (AMD EPYC).", "r²SCAN single point with independent-particle optics (4 atoms, 196 k-points, 5,292-point k-mesh for the optics, 25 empty bands): 43 s on 16 vCPUs (AMD EPYC).", "r²SCAN single point with independent-particle optics (4 atoms, 256 k-points, 25 empty bands): 3.1 min on 4 vCPUs (AMD EPYC).", "Together these used 1.8 vCPU-hours."]}}